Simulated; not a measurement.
{"formula": "PrAuBi2", "space_group": "P4/nmm", "property": "electric field gradients and quadrupole couplings", "method": {"name": "r²SCAN+rVV10", "program": "our DFT code", "known_error": "These runs use's own PAW data, which differ from the ground state's."}, "notes": ["Spin–orbit coupling is left out, which can move the gradients at and beside Au and Bi. In our tests it moved some heavy elements' by next to nothing, and Bi's in Bi₂Se₃ by over half.", "In our tests on five metals of lanthanides with 4f in the core, each relaxed in both codes, our DFT code's and VASP's gradients at atoms other than the lanthanide and Pt differed by up to a quarter, and small ones and their asymmetries by more.", "Any hyperfine field from the 4f moments of Pr is left out.", "The remaining notes are on the crystal's structure and ground state.", "Pr is calculated as trivalent, with its 4f electrons held in the core, so their moment and levels are left out. Its PAW file is pslibrary's, regenerated with an added f projector that was set by agreement with VASP.", "The ground state's values with spin–orbit coupling are our DFT code's without it, plus the changes that VASP finds in r²SCAN, since our DFT code can't add it with our PAW files that hold 4f electrons in the core."], "caution": "Some of these results are doubtful; see the notes after them.", "values": {"sites": {"Pr": {"Vzz_1e21_V_per_m2": null}, "Au": {"Vzz_1e21_V_per_m2": -3.34, "asymmetry": 0.0, "isotope": "197Au", "quadrupole_coupling_size_MHz": 44.1, "highest_NQR_line_MHz": 22.1}, "Bi1": {"Vzz_1e21_V_per_m2": -65.2, "asymmetry": 0.0, "Vzz_axis": "along c", "isotope": "209Bi", "quadrupole_coupling_size_MHz": 665, "highest_NQR_line_MHz": 111}, "Bi2": {"Vzz_1e21_V_per_m2": 46.5, "asymmetry": 0.0, "Vzz_axis": "along c", "isotope": "209Bi", "quadrupole_coupling_size_MHz": 474, "highest_NQR_line_MHz": 79.1}}}, "structure": {"origin_choice": 2, "cell": {"a": 4.633, "c": 10.088}, "sites": [["Pr", "2c", 0.25, 0.25, 0.238], ["Au", "2a", 0.75, 0.25, 0], ["Bi", "2b", 0.75, 0.25, 0.5], ["Bi", "2c", 0.25, 0.25, 0.8166]], "relaxed_in": "r²SCAN+rVV10", "starting_structure": "a calculated one from the Materials Project"}, "ground_state": {"method": "r²SCAN+rVV10", "program": "our DFT code", "energy_above_hull_meV_per_atom": 52, "magnetic_order_without_4f_moments": "none"}, "notes_on_the_results": {"notes": ["The gradients are for atoms at rest. Vzz is the tensor's principal value of largest size. A coupling is the size of eQVzz/h, for the isotope's tabulated quadrupole moment Q (Stone, IAEA, INDC(NDS)-0833, 2021, and for Bi arXiv:2503.19488). A site's number counts its element's sites in the structure's order.", "In 10²¹ V/m², Vzz comes out as −2.04 (asymmetry 0.00) at Pr. That isn't given as a value, since the 4f electrons are frozen as a round shell, which leaves out their own gradient.", "By Löwdin's projections in our DFT code, Bi1's p orbital along the axis of Vzz holds 1.32 electrons, and the two across it 1.01 each on average; Bi2's p orbital along the axis of Vzz holds 1.11 electrons, and the two across it 1.22 each on average. These counts move charge from anions to cations, so they compare only between sites with like neighbours, and to about 0.03 electron. In our tests such counts followed large changes of a gradient, but not always those of about 10%.", "The gradient at Au is less sure than the known error says. Those of linear gold(I) were 11 to 38% too small, and those of square-planar gold(III) up to 1.9 mm/s off, most of all where the measured one is near zero.", "At Au, a coarser mesh of k-points may change the gradient by up to a quarter, or by 0.04 × 10²¹ V/m² where it is small."]}, "run_times": {"this_property": ["Our DFT code, r²SCAN+rVV10 single point with electric field gradients (8 atoms, 1,800 k-points): 95 s on 4 vCPUs (Intel Xeon).", "Our DFT code, r²SCAN+rVV10 single point with electric field gradients on a coarser k-mesh as a check (8 atoms, 968 k-points): 27 s on 4 vCPUs (Intel Xeon).", "Our DFT code, r²SCAN+rVV10 single point (8 atoms, 432 k-points): 36 s on 4 vCPUs (AMD EPYC).", "Together these used 11 vCPU-minutes."]}}